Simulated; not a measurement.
{"formula": "Yb4Hf3O12", "space_group": "P-1", "property": "electric field gradients and quadrupole couplings", "method": {"name": "r²SCAN", "program": "dft", "known_error": "In our tests on 74 crystals, none a known magnet or with a U, 83 quadrupole couplings lay typically 10% from the measured ones, but small ones can be far off, and in four salts with nearly degenerate d orbitals Fe's Mössbauer splittings were mostly 1.6 to 3 times too large."}, "notes": ["The gradients are for atoms at rest. Vzz is the tensor's principal value of largest size. A coupling is the size of eQVzz/h, for the isotope's tabulated quadrupole moment Q (Stone, IAEA, INDC(NDS)-0833, 2021). A site's number counts its element's sites in the structure's order.", "Spin–orbit coupling is left out, which can move the gradients at and beside Yb and Hf. In our tests it moved some heavy elements' by next to nothing, and Bi's in Bi₂Se₃ by over half.", "The gradients are those of the magnetic state, whose order, uneven filling of the orbitals or slight distortion can give a site a gradient or an asymmetry that the structure's symmetry forbids. Where it makes a site's atoms differ, the largest is given. An NQR line leaves out the hyperfine field of that order, which would split it.", "The remaining notes are on the crystal's structure and ground state.", "r²SCAN binds trivalent Yb too weakly, by about 0.6 eV for each Yb atom beyond its usual error, and divalent YbCl₂ by 0.4, in our tests against measurement. It also puts Yb's filled 4f levels too high, which narrows the gap of a compound of divalent Yb or closes it.", "Beside the open 4f shell of trivalent Ce, Eu or Yb, the gap in r²SCAN usually opens at the 4f levels, and was 4 to 8 times too narrow in our tests on five oxides.", "With spin–orbit coupling a gap in r²SCAN is usually too narrow, so it needn't be nearer the real one than the gap without.", "r²SCAN can choose the wrong magnetic order, or give one to a crystal that really has none."], "caution": "Some of these results are doubtful; see the notes after them.", "structure": {"cell": {"a": 6.25, "b": 6.278, "c": 6.442, "alpha": 99.77, "beta": 98.63, "gamma": 99.54}, "sites": [["Yb", "2i", 0.304, 0.135, 0.609], ["Yb", "2i", 0.3896, 0.6999, 0.8661], ["Hf", "1a", 0, 0, 0], ["Hf", "2i", 0.1498, 0.6036, 0.3275], ["O", "2i", 0.0252, 0.6771, 0.8867], ["O", "2i", 0.0795, 0.9161, 0.3066], ["O", "2i", 0.1726, 0.4291, 0.5741], ["O", "2i", 0.3151, 0.0673, 0.9408], ["O", "2i", 0.4121, 0.8125, 0.5666], ["O", "2i", 0.4146, 0.583, 0.179]], "relaxed_in": "r²SCAN", "starting_structure": "a guess, made by putting other elements into another crystal's structure, and relaxing or resizing it with learned potentials"}, "values": {"sites": {"Yb1": {"Vzz_1e21_V_per_m2": null}, "Yb2": {"Vzz_1e21_V_per_m2": null}, "Hf1": {"Vzz_1e21_V_per_m2": 32.4, "asymmetry": 0.53, "isotope": "177Hf", "quadrupole_coupling_size_MHz": 2637, "highest_NQR_line_MHz": 548}, "Hf2": {"Vzz_1e21_V_per_m2": 23.5, "asymmetry": 0.82, "isotope": "177Hf", "quadrupole_coupling_size_MHz": 1916, "highest_NQR_line_MHz": 381}, "O1": {"Vzz_1e21_V_per_m2": 1.91, "asymmetry": 0.49, "Vzz_axis": "at 54° to its shortest bond (to Hf)", "isotope": "17O", "quadrupole_coupling_size_MHz": 1.18, "highest_NQR_line_MHz": 0.34}, "O2": {"Vzz_1e21_V_per_m2": 1.39, "asymmetry": 0.29, "Vzz_axis": "at 29° to its shortest bond (to Hf)", "isotope": "17O", "quadrupole_coupling_size_MHz": 0.862, "highest_NQR_line_MHz": 0.254}, "O3": {"Vzz_1e21_V_per_m2": 2.09, "asymmetry": 0.21, "Vzz_axis": "at 25° to its shortest bond (to Hf)", "isotope": "17O", "quadrupole_coupling_size_MHz": 1.29, "highest_NQR_line_MHz": 0.385}, "O4": {"Vzz_1e21_V_per_m2": -1.94, "asymmetry": 0.58, "Vzz_axis": "at 31° to its shortest bond (to Hf)", "isotope": "17O", "quadrupole_coupling_size_MHz": 1.2, "highest_NQR_line_MHz": 0.341}, "O5": {"Vzz_1e21_V_per_m2": 1.47, "asymmetry": 0.76, "Vzz_axis": "at 53° to its shortest bond (to Hf)", "isotope": "17O", "quadrupole_coupling_size_MHz": 0.912, "highest_NQR_line_MHz": 0.251}, "O6": {"Vzz_1e21_V_per_m2": -1.7, "asymmetry": 0.97, "isotope": "17O", "quadrupole_coupling_size_MHz": 1.05, "highest_NQR_line_MHz": 0.28}}}, "ground_state": {"method": "r²SCAN", "program": "dft", "energy_above_hull_meV_per_atom": 0, "magnetic_order": "antiferromagnetic", "kind_of_order_is_decided_in_this_method": false}, "notes_on_the_results": {"notes": ["In 10²¹ V/m², Vzz comes out as +9.85 (asymmetry 0.82) at Yb1 and −10.1 (asymmetry 0.91) at Yb2. That isn't given as a value, since the f shell may be partly filled, and this calculation can't be relied on for which of its orbitals are filled.", "By Löwdin's projections, O1's p orbital along the axis of Vzz holds 1.65 electrons, and the two across it 1.68 each on average; O3's p orbital along the axis of Vzz holds 1.63 electrons, and the two across it 1.68 each on average; O4's p orbital along the axis of Vzz holds 1.68 electrons, and the two across it 1.66 each on average. These counts move charge from anions to cations, so they compare only between sites with like neighbours, and to about 0.03 electron. In our tests an imbalance of under 0.2 electron followed the gradient poorly.", "Where the asymmetry is near 1, Vzz's sign and axis say little.", "The remaining notes are on the crystal's structure and ground state.", "Learned potentials relaxed some other structures of this formula and put them higher, and DFT didn't calculate them, so one may still be lower.", "The magnetic order is undecided, since the lowest states are too close to rank with confidence.", "The gap depends on the order: in r²SCAN and on the same k-points, another state, with a net moment of 4.0 μB per formula unit, has a gap that is 0.08 eV narrower.", "The ground state's band edges weren't searched for again with spin–orbit coupling, so its gap with that may be too wide."]}, "run_times": {"this_property": ["r²SCAN single point with electric field gradients (38 atoms, 84 k-points, spin-polarised): 10 min on 32 vCPUs (Intel Xeon).", "r²SCAN single point (38 atoms, 84 k-points, spin-polarised): 10 min on 32 vCPUs (Intel Xeon).", "Together these used 11 vCPU-hours."]}}